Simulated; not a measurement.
{"formula": "Y2Sc4Ge3O2", "space_group": "I4/mmm", "property": "surface energy and work function", "of": {"face": "(0 0 1)", "termination": "Y, with Ge at 0.55 Å beneath it as cut"}, "method": {"name": "r²SCAN on a slab", "program": "dft", "known_error": "In our r²SCAN tests, work functions were 0.2 eV too low on average and up to 0.7 (37 faces of 16 crystals), and five elements' mean surface energies within 21% of measurement; compounds' are untested."}, "notes": ["The surface stress is rough: in our test on one face of a metal, it went from 0.8 to 1.9 N/m with the mesh and the thickness.", "The cut breaks 11.0 Y–Ge (3.05 Å) bonds per nm², for the two new faces together.", "The slab is bare and stoichiometric. A learned potential (PET-OMat) chose its cut and starting positions, from which r²SCAN relaxed it. A reconstruction may have been missed, and no other thickness was tried."], "caution": "Some of these results are doubtful; see the notes after them.", "values": {"surface_energy_J_per_m2": 0.86, "work_function_eV": 2.68, "tensile_surface_stress_averaged_over_directions_N_per_m": 1.0, "outer_atoms_move_out_from_slab_middle_A": {"Y": -0.09}}, "structure": {"cell": {"a": 4.258, "c": 22.874}, "sites": [["Y", "4e", 0, 0, 0.3046], ["Sc", "8g", 0, 0.5, 0.0788], ["Ge", "2a", 0, 0, 0], ["Ge", "4e", 0, 0, 0.1713], ["O", "4e", 0, 0, 0.4096]], "relaxed_in": "r²SCAN", "starting_structure": "a calculated one from the Alexandria database", "slab": {"atoms": 11, "thickness_A": 11.4, "surface_cell": {"a": 4.26, "b": 4.26, "gamma": 90.0}}}, "ground_state": {"method": "r²SCAN", "program": "dft", "energy_above_hull_meV_per_atom": 9, "magnetic_order": "ferromagnetic", "kind_of_order_is_decided_in_this_method": false}, "notes_on_the_results": {"notes": ["The slab loses the crystal's weak moments, of up to 0.06 μB, so its energy is counted from the crystal without them. A run can lose moments even where they would lower its energy, so a slab with moments may be lower.", "The remaining notes are on the crystal's structure and ground state.", "The magnetic order is undecided, since no order with opposed spins was tried. DFT often gives a metal weak moments that the real one lacks, so this one's may not be real."]}, "run_times": {"this_property": ["The learned potential PET-OMat, first guess at the structure, which DFT may not use (11 atoms): 8 s on 4 vCPUs (Intel Xeon).", "The learned potential PET-OMat, screening and relaxations of candidate slabs, 3 runs (at most 96 atoms): from 34 s (1 face) to 1.8 min (13 faces) on 16 vCPUs, summing to 3.4 min.", "r²SCAN relaxation in a fixed cell, 4 runs (spin-polarised, cell with vacuum, 5 steps): from 16 s (11 atoms, 81 k-points) to 6.5 min (33 atoms, 36 k-points) on 16 vCPUs (Intel Xeon), summing to 12 min.", "r²SCAN single point (11 atoms, 169 k-points, cell with vacuum): 29 s on 4 vCPUs (Intel Xeon).", "r²SCAN single point, 6 runs: from 13 s (11 atoms, 1,014 k-points) to 5.4 min (33 atoms, 65 k-points, spin-polarised, cell with vacuum) on 16 vCPUs, summing to 16 min.", "Together these used 8.3 vCPU-hours.", "These runs were for 3 cuts of its faces together."]}}